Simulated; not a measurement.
{"material": "CuTe on AlGaN₂(0001)", "family": "contacts to nitride semiconductors", "design": {"semiconductor": "AlGaN2", "face": "(0001)", "contact": "CuTe"}, "name": "CuTe on AlGaN₂(0001)", "semiconductor": "AlGaN2", "semiconductor_face": "(0001)", "contact": "CuTe", "contact_structure": "relaxed from COD 1526237", "contact_space_group": "Pmmn", "spin": "none, so any magnetic order is left out", "terminating_element": null, "segregated_element": null, "method": "Periodic cells of alternating semiconductor and contact, each with two interfaces and its own orientation of the contact, which takes the strain. The learned potential PET-MAD chose each cell's endings and arrangement. Our DFT code then relaxed all but the semiconductor's middle in r²SCAN (with that build's own PAW datasets, at 510 eV). That build's own runs of the bulk crystals set its energies and levels against tables of the crystals' lattices, energies of formation and HSE06 band edges. Those tables and the comparison with measurements were made beforehand, with older builds of our DFT code. The potential searched each cell twice, on slabs with 6 and with 12 Å of the contact, and the first structure was kept unless the second was over 0.02 J/m² lower by that potential. A barrier joins r²SCAN's Fermi level to the bulk's HSE06 band edges through the electrostatic potential in that middle, with spin–orbit coupling in the valence edge. It is the named face's, and the interface energy is the mean of that face's and the opposite one's. The interface energy is against the bulk semiconductor and the strained contact, whose strain energy is the learned potential's, at the chemical potentials given, which are in the middle of any range that is left free, and against the pure element for any added atoms. That with no reservoir has each cell at the potentials that favour it least, of those that the two crystals allow with the difference between the two mixed elements held as given. A relaxation has settled once its forces are under 0.12 eV/Å and the next step promises under 0.03 eV, or once they are under 0.35 eV/Å and two steps have gained under 0.03 eV.", "check_against_measurements": {"summary": "This method failed its comparison with measurements on such contacts. Against published electron barriers of 13 contacts on GaN and AlN, it was 1.16 eV off (root mean square), though studies of n-type and p-type layers differ by more than that among themselves. Within one study, the difference between two contacts was 1.00 eV off, which is worse than the 0.42 eV of predicting none. AlGaN₂, BN, most compounds and interface energies are unchecked. That comparison came before the search was made to favour stoichiometric faces, and a rerun of most of its cases was still worse than predicting none. The calculated gaps of GaN and AlN are 3.15 and 5.61 eV, against a measured 3.43 (Liu et al., MRS Proceedings) and 6.02 (Physical Review B 82, 075208, 2010). So these values are this method's, and aren't known to be a real contact's.", "properties": {}}, "notes": ["across this face the ordered alloy is a stack of pure planes, and each face is tried with only three of its four endings, so which parent compound's layer the contact meets, and a surplus of up to a plane, needn't be a preference", "on this polar face the barrier is rough, as the potential's slope in the semiconductor's middle is followed in a straight line to the face", "every interface is clean and at 0 K; the search lets the outer 3 to 4 Å of each crystal mix, which for a reactive metal can take up most or all of the contact, as that may be only 11 Å thick", "the search is short and can miss the lowest arrangement, and the barriers have no image lowering or band bending", "the k-mesh is shifted to leave out the zone's centre, so states at a band's very edge aren't sampled; a negative barrier means that the Fermi level lies in the band, and its size is rough", "VASP supplied the band edges' small steps from the k-mesh to the true extrema, and the spin–orbit shift", "the two mixed elements' chemical potentials differ as the energies of formation of AlN and GaN do, or as nearly as the contact allows", "in choosing the cells, any more or less N than a stoichiometric face has was priced at whichever end of the semiconductor's range of chemical potentials favours it least", "AlGaN₂ is an ordered crystal, which stands for the alloy with equal parts", "the search could add or remove outer atoms, so the element that meets the contact needn't be the one that usually ends this face"], "caution": "Some of these results are doubtful; see the notes after them.", "electron_barrier_eV": null, "hole_barrier_eV": null, "hse06_band_gap_eV": 4.18, "interface_energy_J_per_m2": 1.17, "interface_energy_with_no_reservoir_J_per_m2": 1.23, "values_are": "means over the cells", "cells_without_a_result": 0, "barrier_standard_error_eV": null, "barrier_standard_error_is": null, "chemical_potentials_against_the_elements_eV": {"Al": -2.6, "Ga": -0.65, "N": -0.65, "Cu": -0.08, "Te": -0.08}, "cells": [{"contact_face": "(001)", "contact_strains_percent": [5.7, -0.2], "area_angstrom2": 68.5, "formula": "Al32Cu19Ga40N72Te22", "electron_barrier_eV": null, "hole_barrier_eV": null, "interface_energy_J_per_m2": 1.21, "rough_electron_barrier_at_the_opposite_face_eV": null, "k_mesh": [6, 2, 1], "largest_force_eV_per_angstrom": 0.107, "relaxation_settled": true, "thickest_mixed_layer_angstrom": 0.0, "contact_atoms": 41, "contact_atoms_over_3.6_angstrom_from_the_semiconductors": 27, "structure_from_the_learned_potential": {"lattice_angstrom": [[-0.0, 5.448, 0.0], [-12.582, 0.0, 0.0], [-4.131, 0.327, 38.295]], "species": ["Cu", "Te", "Te", "Te", "Te", "Te", "Te", "Cu", "Cu", "Cu", "Cu", "Cu", "Cu", "Cu", "Cu", "N", "N", "N", "N", "N", "N", "N", "N", "Ga", "Ga", "Ga", "Ga", "Ga", "Ga", "Ga", "Ga", "N", "N", "N", "N", "N", "N", "N", "N", "Al", "Al", "Al", "Al", "Al", "Al", "Al", "Al", "N", "N", "N", "N", "N", "N", "N", "N", "Ga", "Ga", "Ga", "Ga", "Ga", "Ga", "Ga", "Ga", "N", "N", "N", "N", "N", "N", "N", "N", "Al", "Al", "Al", "Al", "Al", "Al", "Al", "Al", "N", "N", "N", "N", "N", "N", "N", "N", "Ga", "Ga", "Ga", "Ga", "Ga", "Ga", "Ga", "Ga", "N", "N", "N", "N", "N", "N", "N", "N", "Al", "Al", "Al", "Al", "Al", "Al", "Al", "Al", "N", "N", "N", "N", "N", "N", "N", "N", "Ga", "Ga", "Ga", "Ga", "Ga", "Ga", "Ga", "Ga", "N", "N", "N", "N", "N", "N", "N", "N", "Al", "Al", "Al", "Al", "Al", "Al", "Al", "Al", "N", "N", "N", "N", "N", "N", "N", "N", "Ga", "Ga", "Ga", "Ga", "Ga", "Ga", "Ga", "Ga", "Te", "Te", "Te", "Te", "Te", "Te", "Te", "Te", "Te", "Te", "Te", "Cu", "Cu", "Cu", "Cu", "Cu", "Cu", "Cu", "Cu", "Cu", "Cu", "Te", "Te", "Te", "Te", "Te"], "cartesian_positions_angstrom": [[-3.271, 0.698, -15.01], [-3.144, 3.595, -14.442], [-7.566, 4.539, -14.44], [-11.378, 4.263, -14.334], [-5.547, 1.423, -14.156], [-9.416, 1.698, -14.041], [-0.978, 1.171, -13.961], [-2.861, 5.324, -12.43], [-9.774, 5.216, -12.401], [-7.949, 3.084, -12.4], [-4.455, 2.983, -12.373], [-1.816, 2.96, -12.341], [-6.434, 5.239, -12.341], [-10.969, 2.896, -12.302], [-12.475, 5.07, -12.246], [-7.871, 2.723, -10.528], [-3.13, 0.014, -10.527], [-9.452, 5.414, -10.506], [-4.712, 2.749, -10.512], [-6.29, 5.443, -10.482], [-1.57, 2.745, -10.471], [-11.011, 2.704, -10.434], [-0.002, 5.424, -10.405], [-6.288, 1.829, -9.928], [-9.424, 1.784, -9.891], [-3.149, 1.818, -9.884], [-4.702, 4.562, -9.876], [-0.012, 1.808, -9.867], [-7.87, 4.532, -9.858], [-1.591, 4.549, -9.813], [-11.0, 4.522, -9.794], [-6.29, 1.821, -7.921], [-9.429, 1.805, -7.895], [-3.149, 1.815, -7.896], [-4.714, 4.547, -7.894], [-7.864, 4.538, -7.884], [-0.005, 1.813, -7.878], [-1.582, 4.541, -7.852], [-11.004, 4.535, -7.84], [-6.289, 0.008, -7.345], [-4.722, 2.727, -7.345], [-7.859, 2.719, -7.339], [-11.005, 2.709, -7.323], [-1.577, 2.719, -7.32], [-0.003, 0.001, -7.312], [-3.152, 0.006, -7.315], [-9.429, 5.448, -7.312], [-9.433, 0.0, -5.413], [-11.007, 2.718, -5.418], [-6.292, 5.451, -5.434], [-7.862, 2.723, -5.43], [-3.15, 5.451, -5.416], [-4.722, 2.726, -5.433], [-0.002, -0.001, -5.412], [-1.577, 2.722, -5.417], [-11.008, 4.537, -4.767], [-12.583, 1.816, -4.764], [-7.859, 4.539, -4.769], [-9.433, 1.816, -4.764], [-4.723, 4.54, -4.77], [-6.291, 1.817, -4.771], [-1.576, 4.54, -4.765], [-3.151, 1.819, -4.766], [-11.009, 4.54, -2.798], [-12.582, 1.816, -2.798], [-7.864, 4.54, -2.798], [-9.436, 1.816, -2.798], [-4.718, 4.54, -2.798], [-6.291, 1.816, -2.798], [-1.573, 4.54, -2.798], [-3.145, 1.816, -2.798], [-9.436, 0.0, -2.226], [-11.009, 2.724, -2.226], [-6.291, 5.448, -2.226], [-7.864, 2.724, -2.226], [-3.145, 5.448, -2.226], [-4.718, 2.724, -2.226], [0.0, 0.0, -2.226], [-1.573, 2.724, -2.226], [-9.436, 0.0, -0.334], [-11.009, 2.724, -0.334], [-6.291, 5.448, -0.334], [-7.864, 2.724, -0.334], [-3.145, 5.448, -0.334], [-4.718, 2.724, -0.334], [0.0, 0.0, -0.334], [-1.573, 2.724, -0.334], [-11.009, 4.54, 0.334], [-12.582, 1.816, 0.334], [-7.864, 4.54, 0.334], [-9.436, 1.816, 0.334], [-4.718, 4.54, 0.334], [-6.291, 1.816, 0.334], [-1.573, 4.54, 0.334], [-3.145, 1.816, 0.334], [-11.009, 4.54, 2.3], [-12.582, 1.816, 2.3], [-7.864, 4.54, 2.3], [-9.436, 1.816, 2.3], [-4.718, 4.54, 2.3], [-6.291, 1.816, 2.3], [-1.573, 4.54, 2.3], [-3.145, 1.816, 2.3], [-9.436, 0.0, 2.872], [-11.009, 2.724, 2.872], [-6.291, 5.448, 2.872], [-7.864, 2.724, 2.872], [-3.145, 5.448, 2.872], [-4.718, 2.724, 2.872], [0.0, 0.0, 2.872], [-1.573, 2.724, 2.872], [-9.439, 0.008, 4.773], [-11.015, 2.726, 4.781], [-6.289, 5.451, 4.781], [-7.865, 2.731, 4.773], [-3.142, 5.445, 4.778], [-4.717, 2.721, 4.773], [-0.004, -0.003, 4.773], [-1.579, 2.722, 4.778], [-11.011, 4.548, 5.416], [-12.591, 1.81, 5.418], [-7.869, 4.547, 5.413], [-9.434, 1.823, 5.414], [-4.712, 4.534, 5.417], [-6.292, 1.825, 5.415], [-1.571, 4.535, 5.429], [-3.148, 1.811, 5.427], [-9.43, 1.838, 7.401], [-6.3, 1.832, 7.4], [-11.003, 4.556, 7.403], [-4.707, 4.524, 7.4], [-0.013, 1.8, 7.402], [-1.565, 4.524, 7.421], [-3.154, 1.8, 7.419], [-7.873, 4.562, 7.4], [-7.863, 2.755, 7.944], [-6.279, 0.007, 7.896], [-11.023, 2.73, 7.9], [-9.44, 0.031, 7.944], [0.003, 5.436, 7.962], [-1.581, 2.705, 7.959], [-3.138, 5.429, 7.956], [-4.723, 2.711, 7.958], [-11.054, 2.732, 9.785], [-6.252, 0.008, 9.78], [-7.864, 2.805, 9.894], [-9.44, 0.082, 9.893], [-1.593, 2.682, 9.886], [-3.132, 5.406, 9.881], [-12.563, 5.415, 9.912], [-4.742, 2.689, 9.906], [-7.834, 4.652, 10.475], [-9.471, 1.928, 10.479], [-12.581, 1.799, 10.486], [-10.968, 4.518, 10.503], [-4.724, 4.521, 10.477], [-3.16, 1.769, 10.538], [-1.566, 4.495, 10.539], [-6.337, 1.792, 10.499], [-9.962, 3.428, 12.857], [-7.342, 0.69, 12.855], [-12.314, 1.901, 13.151], [-4.983, 4.612, 13.14], [-1.507, 4.311, 13.201], [-3.243, 1.576, 13.203], [-7.023, 3.83, 16.88], [-9.477, 1.659, 16.819], [-12.008, 4.977, 16.762], [-4.59, 0.567, 16.927], [-1.998, 2.828, 16.82], [-3.256, 4.405, 18.504], [-0.686, 1.181, 18.369], [-8.336, -0.029, 18.482], [-5.718, 2.275, 18.537], [-10.779, 3.311, 18.381], [-3.206, 1.717, 18.9], [-0.686, 3.902, 18.854], [-8.298, 2.744, 18.974], [-5.792, 4.887, 19.019], [-10.801, 0.586, 18.899], [-4.462, 3.288, 20.597], [-1.895, 0.109, 20.473], [-9.609, 4.373, 20.554], [-7.071, 1.099, 20.594], [-12.033, 2.26, 20.499]]}, "structure_relaxed_in_r2scan": {"lattice_angstrom": [[0.0, 5.448, 0.0], [-12.582, 0.0, 0.0], [-4.146, 0.199, 38.506]], "species": ["Cu", "Te", "Te", "Te", "Te", "Te", "Te", "Cu", "Cu", "Cu", "Cu", "Cu", "Cu", "Cu", "Cu", "N", "N", "N", "N", "N", "N", "N", "N", "Ga", "Ga", "Ga", "Ga", "Ga", "Ga", "Ga", "Ga", "N", "N", "N", "N", "N", "N", "N", "N", "Al", "Al", "Al", "Al", "Al", "Al", "Al", "Al", "N", "N", "N", "N", "N", "N", "N", "N", "Ga", "Ga", "Ga", "Ga", "Ga", "Ga", "Ga", "Ga", "N", "N", "N", "N", "N", "N", "N", "N", "Al", "Al", "Al", "Al", "Al", "Al", "Al", "Al", "N", "N", "N", "N", "N", "N", "N", "N", "Ga", "Ga", "Ga", "Ga", "Ga", "Ga", "Ga", "Ga", "N", "N", "N", "N", "N", "N", "N", "N", "Al", "Al", "Al", "Al", "Al", "Al", "Al", "Al", "N", "N", "N", "N", "N", "N", "N", "N", "Ga", "Ga", "Ga", "Ga", "Ga", "Ga", "Ga", "Ga", "N", "N", "N", "N", "N", "N", "N", "N", "Al", "Al", "Al", "Al", "Al", "Al", "Al", "Al", "N", "N", "N", "N", "N", "N", "N", "N", "Ga", "Ga", "Ga", "Ga", "Ga", "Ga", "Ga", "Ga", "Te", "Te", "Te", "Te", "Te", "Te", "Te", "Te", "Te", "Te", "Te", "Cu", "Cu", "Cu", "Cu", "Cu", "Cu", "Cu", "Cu", "Cu", "Cu", "Te", "Te", "Te", "Te", "Te"], "cartesian_positions_angstrom": [[-3.188, 0.759, -15.046], [-3.123, 3.67, -14.42], [-7.583, 4.479, -14.418], [-11.341, 4.241, -14.33], [-5.471, 1.44, -14.116], [-9.38, 1.631, -14.036], [-0.909, 1.233, -13.922], [-2.904, 5.332, -12.426], [-9.796, 5.183, -12.376], [-7.969, 3.092, -12.375], [-4.441, 3.038, -12.363], [-1.811, 3.007, -12.325], [-6.411, 5.211, -12.36], [-10.945, 2.875, -12.303], [-12.459, 5.048, -12.252], [-7.871, 2.722, -10.505], [-3.13, 0.028, -10.511], [-9.451, 5.417, -10.487], [-4.708, 2.756, -10.502], [-6.289, 5.447, -10.487], [-1.568, 2.748, -10.458], [-11.01, 2.702, -10.424], [0.001, 5.427, -10.403], [-6.284, 1.83, -9.928], [-9.426, 1.785, -9.879], [-3.148, 1.827, -9.874], [-4.704, 4.572, -9.874], [-0.009, 1.807, -9.865], [-7.868, 4.538, -9.858], [-1.589, 4.558, -9.815], [-11.002, 4.522, -9.791], [-6.287, 1.821, -7.916], [-9.43, 1.806, -7.883], [-3.149, 1.819, -7.885], [-4.714, 4.55, -7.889], [-7.864, 4.539, -7.88], [-0.007, 1.814, -7.87], [-1.582, 4.542, -7.848], [-11.006, 4.533, -7.833], [-6.29, 0.009, -7.341], [-4.722, 2.73, -7.34], [-7.858, 2.72, -7.337], [-11.007, 2.709, -7.317], [-1.577, 2.721, -7.315], [-0.003, 0.001, -7.308], [-3.152, 0.008, -7.312], [-9.43, 5.446, -7.309], [-9.432, -0.001, -5.406], [-11.007, 2.717, -5.41], [-6.29, 5.452, -5.427], [-7.86, 2.723, -5.424], [-3.149, 5.452, -5.409], [-4.721, 2.727, -5.426], [-0.001, -0.001, -5.404], [-1.575, 2.722, -5.409], [-11.007, 4.537, -4.773], [-12.582, 1.815, -4.768], [-7.858, 4.539, -4.776], [-9.431, 1.816, -4.771], [-4.722, 4.541, -4.776], [-6.29, 1.817, -4.776], [-1.576, 4.54, -4.771], [-3.15, 1.819, -4.771], [-11.009, 4.54, -2.798], [-12.582, 1.816, -2.798], [-7.864, 4.54, -2.798], [-9.436, 1.816, -2.798], [-4.718, 4.54, -2.798], [-6.291, 1.816, -2.798], [-1.573, 4.54, -2.798], [-3.145, 1.816, -2.798], [-9.436, 0.0, -2.226], [-11.009, 2.724, -2.226], [-6.291, 5.448, -2.226], [-7.864, 2.724, -2.226], [-3.145, 5.448, -2.226], [-4.718, 2.724, -2.226], [0.0, 0.0, -2.226], [-1.573, 2.724, -2.226], [-9.436, 0.0, -0.334], [-11.009, 2.724, -0.334], [-6.291, 5.448, -0.334], [-7.864, 2.724, -0.334], [-3.145, 5.448, -0.334], [-4.718, 2.724, -0.334], [0.0, 0.0, -0.334], [-1.573, 2.724, -0.334], [-11.009, 4.54, 0.334], [-12.582, 1.816, 0.334], [-7.864, 4.54, 0.334], [-9.436, 1.816, 0.334], [-4.718, 4.54, 0.334], [-6.291, 1.816, 0.334], [-1.573, 4.54, 0.334], [-3.145, 1.816, 0.334], [-11.009, 4.54, 2.3], [-12.582, 1.816, 2.3], [-7.864, 4.54, 2.3], [-9.436, 1.816, 2.3], [-4.718, 4.54, 2.3], [-6.291, 1.816, 2.3], [-1.573, 4.54, 2.3], [-3.145, 1.816, 2.3], [-9.436, 0.0, 2.872], [-11.009, 2.724, 2.872], [-6.291, 5.448, 2.872], [-7.864, 2.724, 2.872], [-3.145, 5.448, 2.872], [-4.718, 2.724, 2.872], [0.0, 0.0, 2.872], [-1.573, 2.724, 2.872], [-9.439, 0.006, 4.775], [-11.014, 2.726, 4.784], [-6.286, 5.449, 4.783], [-7.862, 2.73, 4.774], [-3.14, 5.447, 4.782], [-4.712, 2.721, 4.776], [-0.006, -0.003, 4.776], [-1.577, 2.723, 4.782], [-11.012, 4.548, 5.416], [-12.59, 1.809, 5.422], [-7.867, 4.547, 5.412], [-9.433, 1.823, 5.412], [-4.71, 4.533, 5.42], [-6.288, 1.824, 5.414], [-1.572, 4.536, 5.434], [-3.146, 1.812, 5.433], [-9.431, 1.838, 7.388], [-6.293, 1.832, 7.388], [-11.01, 4.556, 7.392], [-4.708, 4.525, 7.394], [-0.011, 1.801, 7.397], [-1.568, 4.529, 7.42], [-3.15, 1.804, 7.418], [-7.871, 4.561, 7.388], [-7.858, 2.753, 7.941], [-6.278, 0.007, 7.907], [-11.023, 2.731, 7.912], [-9.443, 0.029, 7.942], [0.001, 5.439, 7.984], [-1.573, 2.708, 7.975], [-3.145, 5.432, 7.974], [-4.721, 2.713, 7.977], [-11.047, 2.736, 9.784], [-6.255, 0.013, 9.778], [-7.851, 2.809, 9.866], [-9.449, 0.085, 9.866], [-1.574, 2.684, 9.885], [-3.146, 5.407, 9.882], [-12.575, 5.417, 9.919], [-4.727, 2.69, 9.907], [-7.846, 4.654, 10.481], [-9.453, 1.931, 10.482], [-12.56, 1.803, 10.545], [-10.97, 4.525, 10.522], [-4.743, 4.522, 10.534], [-3.144, 1.77, 10.556], [-1.579, 4.495, 10.562], [-6.329, 1.8, 10.519], [-9.922, 3.415, 12.818], [-7.383, 0.682, 12.816], [-12.14, 1.725, 13.15], [-5.186, 4.403, 13.126], [-1.719, 4.388, 13.211], [-3.024, 1.66, 13.197], [-7.0, 3.739, 17.024], [-9.454, 1.555, 16.948], [-12.025, 4.835, 16.886], [-4.581, 0.472, 17.02], [-1.956, 2.734, 16.926], [-3.24, 4.307, 18.579], [-0.683, 1.06, 18.466], [-8.324, -0.132, 18.601], [-5.702, 2.178, 18.644], [-10.765, 3.205, 18.498], [-3.196, 1.605, 18.999], [-0.679, 3.789, 18.985], [-8.29, 2.637, 19.101], [-5.761, 4.816, 19.139], [-10.794, 0.477, 19.008], [-4.426, 3.192, 20.687], [-1.894, -0.001, 20.578], [-9.593, 4.282, 20.663], [-7.049, 1.005, 20.716], [-12.046, 2.131, 20.599]]}}, {"contact_face": "(100)", "contact_strains_percent": [3.7, -2.1], "area_angstrom2": 60.0, "formula": "Al28Cu17Ga36N63Te16", "electron_barrier_eV": null, "hole_barrier_eV": null, "interface_energy_J_per_m2": 1.12, "rough_electron_barrier_at_the_opposite_face_eV": null, "k_mesh": [4, 4, 1], "largest_force_eV_per_angstrom": 0.099, "relaxation_settled": true, "thickest_mixed_layer_angstrom": 0.0, "contact_atoms": 33, "contact_atoms_over_3.6_angstrom_from_the_semiconductors": 19, "structure_from_the_learned_potential": {"lattice_angstrom": [[-1.573, 8.172, 0.0], [-6.291, -5.448, 0.0], [0.461, -2.433, 36.006]], "species": ["Cu", "Cu", "Te", "Te", "Te", "Te", "Cu", "Cu", "Ga", "Cu", "N", "N", "N", "N", "N", "N", "N", "Ga", "Ga", "Ga", "Ga", "Ga", "Ga", "Ga", "N", "N", "N", "N", "N", "N", "N", "Al", "Al", "Al", "Al", "Al", "Al", "Al", "N", "N", "N", "N", "N", "N", "N", "Ga", "Ga", "Ga", "Ga", "Ga", "Ga", "Ga", "N", "N", "N", "N", "N", "N", "N", "Al", "Al", "Al", "Al", "Al", "Al", "Al", "N", "N", "N", "N", "N", "N", "N", "Ga", "Ga", "Ga", "Ga", "Ga", "Ga", "Ga", "N", "N", "N", "N", "N", "N", "N", "Al", "Al", "Al", "Al", "Al", "Al", "Al", "N", "N", "N", "N", "N", "N", "N", "Ga", "Ga", "Ga", "Ga", "Ga", "Ga", "Ga", "N", "N", "N", "N", "N", "N", "N", "Al", "Al", "Al", "Al", "Al", "Al", "Al", "N", "N", "N", "N", "N", "N", "N", "Ga", "Ga", "Ga", "Ga", "Ga", "Ga", "Ga", "Te", "Cu", "Cu", "Te", "Te", "Te", "Cu", "Cu", "Te", "Te", "Cu", "Cu", "Cu", "Cu", "Te", "Te", "Cu", "Cu", "Te", "Te", "Cu", "Cu", "Te", "Te"], "cartesian_positions_angstrom": [[-6.72, -1.421, -14.606], [-7.142, 1.117, -14.622], [-1.424, 0.919, -13.784], [-2.703, 5.304, -12.667], [-5.082, 2.362, -12.718], [-4.836, -2.248, -12.761], [-1.314, 3.11, -12.453], [-6.356, -0.018, -12.383], [-3.545, 0.102, -12.413], [-7.684, 2.185, -12.437], [-1.566, 2.736, -10.52], [-3.173, 0.011, -10.532], [-4.75, 2.692, -10.517], [-4.718, -2.676, -10.528], [-6.285, -0.001, -10.39], [-7.852, 2.705, -10.522], [-3.112, 5.429, -10.534], [-1.537, 4.51, -9.798], [-1.563, -0.888, -9.902], [-4.732, 4.533, -9.935], [-3.122, 1.846, -9.884], [-6.3, -3.652, -9.921], [-6.325, 1.803, -9.794], [-4.732, -0.892, -9.782], [-3.144, 1.815, -7.913], [-4.715, 4.538, -7.947], [-6.286, -3.634, -7.919], [-1.583, -0.91, -7.925], [-1.579, 4.54, -7.852], [-4.71, -0.913, -7.85], [-6.289, 1.822, -7.847], [-3.155, 5.451, -7.327], [-0.007, 0.006, -7.326], [-1.566, 2.716, -7.323], [-3.14, 0.004, -7.314], [-4.711, 2.728, -7.324], [-6.292, 0.002, -7.294], [-4.717, -2.739, -7.327], [-4.717, -2.731, -5.432], [-6.292, -0.001, -5.408], [-3.143, 0.003, -5.425], [-4.713, 2.73, -5.43], [-0.007, 0.001, -5.43], [-1.572, 2.72, -5.428], [-3.154, 5.452, -5.432], [-6.291, -3.633, -4.76], [-1.579, 4.539, -4.763], [-4.716, -0.912, -4.762], [-6.291, 1.821, -4.764], [-1.573, -0.908, -4.758], [-3.145, 1.818, -4.759], [-4.718, 4.541, -4.758], [-6.291, -3.632, -2.798], [-1.573, 4.54, -2.798], [-4.718, -0.908, -2.798], [-6.291, 1.816, -2.798], [-1.573, -0.908, -2.798], [-3.145, 1.816, -2.798], [-4.718, 4.54, -2.798], [-4.718, -2.724, -2.226], [-6.291, -0.0, -2.226], [-3.145, -0.0, -2.226], [-4.718, 2.724, -2.226], [0.0, 0.0, -2.226], [-1.573, 2.724, -2.226], [-3.145, 5.448, -2.226], [-4.718, -2.724, -0.334], [-6.291, -0.0, -0.334], [-3.145, -0.0, -0.334], [-4.718, 2.724, -0.334], [0.0, 0.0, -0.334], [-1.573, 2.724, -0.334], [-3.145, 5.448, -0.334], [-6.291, -3.632, 0.334], [-1.573, 4.54, 0.334], [-4.718, -0.908, 0.334], [-6.291, 1.816, 0.334], [-1.573, -0.908, 0.334], [-3.145, 1.816, 0.334], [-4.718, 4.54, 0.334], [-6.291, -3.632, 2.3], [-1.573, 4.54, 2.3], [-4.718, -0.908, 2.3], [-6.291, 1.816, 2.3], [-1.573, -0.908, 2.3], [-3.145, 1.816, 2.3], [-4.718, 4.54, 2.3], [-4.718, -2.724, 2.872], [-6.291, -0.0, 2.872], [-3.145, -0.0, 2.872], [-4.718, 2.724, 2.872], [0.0, 0.0, 2.872], [-1.573, 2.724, 2.872], [-3.145, 5.448, 2.872], [-4.725, -2.722, 4.775], [-6.291, -0.001, 4.776], [-3.148, -0.004, 4.773], [-4.718, 2.724, 4.775], [-0.003, 0.003, 4.774], [-1.571, 2.728, 4.775], [-3.144, 5.45, 4.773], [-6.293, -3.632, 5.428], [-1.573, 4.544, 5.425], [-4.719, -0.908, 5.429], [-6.295, 1.816, 5.416], [-1.574, -0.906, 5.421], [-3.14, 1.812, 5.412], [-4.721, 4.546, 5.41], [-4.726, 4.548, 7.386], [-6.292, 1.818, 7.396], [-6.3, -3.636, 7.418], [-1.572, 4.552, 7.413], [-3.13, 1.807, 7.389], [-4.715, -0.912, 7.419], [-1.573, -0.908, 7.404], [-4.704, 2.725, 7.891], [-3.138, -0.003, 7.956], [-3.159, 5.452, 7.942], [-7.867, 2.715, 7.954], [-1.577, 2.738, 7.948], [-4.727, -2.732, 7.956], [-6.282, 0.009, 7.958], [-4.672, 2.728, 9.77], [-3.188, 5.456, 9.859], [-7.871, 2.694, 9.885], [-3.13, -0.008, 9.892], [-1.59, 2.772, 9.875], [-4.754, -2.757, 9.885], [-6.266, 0.03, 9.882], [-3.142, 1.819, 10.481], [-1.575, -0.926, 10.564], [-4.744, 4.505, 10.49], [-6.238, 1.862, 10.478], [-4.72, -0.926, 10.543], [-1.578, 4.597, 10.513], [-6.342, -3.65, 10.508], [-5.505, 2.799, 12.962], [-3.508, 1.169, 12.963], [-4.368, 5.078, 12.958], [-1.709, 5.398, 13.042], [-0.924, 1.506, 13.062], [-4.564, -1.177, 13.138], [-1.89, -0.855, 13.247], [-2.778, 3.277, 13.928], [-3.266, 2.2, 16.192], [-3.897, 6.424, 16.032], [-1.29, 0.568, 15.726], [-2.162, 4.538, 16.065], [-0.901, 2.66, 17.249], [-1.468, 6.84, 16.949], [-6.795, 3.767, 16.608], [-5.994, -0.496, 16.656], [-1.04, 4.777, 18.88], [-0.2, 0.728, 18.884], [-2.916, 6.571, 19.27], [-1.936, 2.505, 19.895], [0.726, 3.024, 19.278], [-0.257, 7.042, 19.452], [-5.572, 3.864, 20.162], [-4.756, -0.12, 20.118]]}, "structure_relaxed_in_r2scan": {"lattice_angstrom": [[-1.573, 8.172, 0.0], [-6.291, -5.448, 0.0], [0.576, -2.448, 36.1]], "species": ["Cu", "Cu", "Te", "Te", "Te", "Te", "Cu", "Cu", "Ga", "Cu", "N", "N", "N", "N", "N", "N", "N", "Ga", "Ga", "Ga", "Ga", "Ga", "Ga", "Ga", "N", "N", "N", "N", "N", "N", "N", "Al", "Al", "Al", "Al", "Al", "Al", "Al", "N", "N", "N", "N", "N", "N", "N", "Ga", "Ga", "Ga", "Ga", "Ga", "Ga", "Ga", "N", "N", "N", "N", "N", "N", "N", "Al", "Al", "Al", "Al", "Al", "Al", "Al", "N", "N", "N", "N", "N", "N", "N", "Ga", "Ga", "Ga", "Ga", "Ga", "Ga", "Ga", "N", "N", "N", "N", "N", "N", "N", "Al", "Al", "Al", "Al", "Al", "Al", "Al", "N", "N", "N", "N", "N", "N", "N", "Ga", "Ga", "Ga", "Ga", "Ga", "Ga", "Ga", "N", "N", "N", "N", "N", "N", "N", "Al", "Al", "Al", "Al", "Al", "Al", "Al", "N", "N", "N", "N", "N", "N", "N", "Ga", "Ga", "Ga", "Ga", "Ga", "Ga", "Ga", "Te", "Cu", "Cu", "Te", "Te", "Te", "Cu", "Cu", "Te", "Te", "Cu", "Cu", "Cu", "Cu", "Te", "Te", "Cu", "Cu", "Te", "Te", "Cu", "Cu", "Te", "Te"], "cartesian_positions_angstrom": [[-6.771, -1.423, -14.556], [-7.122, 1.104, -14.595], [-1.416, 0.933, -13.753], [-2.662, 5.322, -12.668], [-5.061, 2.397, -12.711], [-4.832, -2.262, -12.755], [-1.361, 3.099, -12.414], [-6.332, -0.026, -12.366], [-3.571, 0.103, -12.41], [-7.655, 2.188, -12.405], [-1.564, 2.737, -10.485], [-3.171, 0.016, -10.526], [-4.746, 2.696, -10.504], [-4.714, -2.677, -10.509], [-6.279, -0.002, -10.373], [-7.852, 2.704, -10.494], [-3.112, 5.433, -10.517], [-1.537, 4.519, -9.797], [-1.565, -0.888, -9.908], [-4.725, 4.535, -9.934], [-3.124, 1.844, -9.88], [-6.295, -3.649, -9.923], [-6.32, 1.802, -9.797], [-4.728, -0.893, -9.779], [-3.145, 1.814, -7.897], [-4.714, 4.537, -7.935], [-6.285, -3.632, -7.906], [-1.583, -0.909, -7.914], [-1.578, 4.542, -7.84], [-4.707, -0.911, -7.836], [-6.288, 1.821, -7.837], [-3.155, 5.452, -7.329], [-0.006, 0.006, -7.332], [-1.566, 2.717, -7.326], [-3.138, 0.004, -7.313], [-4.711, 2.728, -7.325], [-6.291, 0.002, -7.299], [-4.716, -2.739, -7.33], [-4.715, -2.732, -5.424], [-6.289, -0.001, -5.403], [-3.142, 0.003, -5.415], [-4.712, 2.729, -5.422], [-0.006, -0.0, -5.424], [-1.571, 2.72, -5.421], [-3.152, 5.451, -5.425], [-6.29, -3.634, -4.768], [-1.577, 4.539, -4.771], [-4.715, -0.913, -4.769], [-6.29, 1.82, -4.772], [-1.572, -0.908, -4.765], [-3.143, 1.818, -4.765], [-4.717, 4.54, -4.764], [-6.291, -3.632, -2.798], [-1.573, 4.54, -2.798], [-4.718, -0.908, -2.798], [-6.291, 1.816, -2.798], [-1.573, -0.908, -2.798], [-3.145, 1.816, -2.798], [-4.718, 4.54, -2.798], [-4.718, -2.724, -2.226], [-6.291, 0.0, -2.226], [-3.145, 0.0, -2.226], [-4.718, 2.724, -2.226], [0.0, 0.0, -2.226], [-1.573, 2.724, -2.226], [-3.145, 5.448, -2.226], [-4.718, -2.724, -0.334], [-6.291, 0.0, -0.334], [-3.145, 0.0, -0.334], [-4.718, 2.724, -0.334], [0.0, 0.0, -0.334], [-1.573, 2.724, -0.334], [-3.145, 5.448, -0.334], [-6.291, -3.632, 0.334], [-1.573, 4.54, 0.334], [-4.718, -0.908, 0.334], [-6.291, 1.816, 0.334], [-1.573, -0.908, 0.334], [-3.145, 1.816, 0.334], [-4.718, 4.54, 0.334], [-6.291, -3.632, 2.3], [-1.573, 4.54, 2.3], [-4.718, -0.908, 2.3], [-6.291, 1.816, 2.3], [-1.573, -0.908, 2.3], [-3.145, 1.816, 2.3], [-4.718, 4.54, 2.3], [-4.718, -2.724, 2.872], [-6.291, 0.0, 2.872], [-3.145, 0.0, 2.872], [-4.718, 2.724, 2.872], [0.0, 0.0, 2.872], [-1.573, 2.724, 2.872], [-3.145, 5.448, 2.872], [-4.73, -2.72, 4.768], [-6.295, 0.001, 4.77], [-3.153, -0.002, 4.767], [-4.723, 2.726, 4.77], [-0.008, 0.005, 4.768], [-1.576, 2.73, 4.769], [-3.148, 5.452, 4.767], [-6.3, -3.63, 5.433], [-1.578, 4.546, 5.43], [-4.724, -0.907, 5.433], [-6.301, 1.818, 5.42], [-1.579, -0.904, 5.427], [-3.146, 1.814, 5.416], [-4.727, 4.55, 5.414], [-4.738, 4.557, 7.371], [-6.307, 1.824, 7.382], [-6.316, -3.63, 7.403], [-1.586, 4.557, 7.398], [-3.148, 1.812, 7.376], [-4.729, -0.908, 7.405], [-1.586, -0.901, 7.39], [-4.72, 2.735, 7.901], [-3.153, 0.002, 7.97], [-3.172, 5.461, 7.957], [-7.882, 2.721, 7.972], [-1.596, 2.742, 7.964], [-4.743, -2.73, 7.97], [-6.296, 0.014, 7.969], [-4.7, 2.747, 9.763], [-3.202, 5.47, 9.853], [-7.888, 2.706, 9.881], [-3.154, -0.002, 9.881], [-1.619, 2.775, 9.869], [-4.778, -2.755, 9.876], [-6.282, 0.033, 9.872], [-3.18, 1.829, 10.51], [-1.592, -0.912, 10.614], [-4.761, 4.525, 10.514], [-6.26, 1.867, 10.497], [-4.739, -0.926, 10.555], [-1.599, 4.602, 10.531], [-6.371, -3.64, 10.551], [-5.419, 2.609, 12.953], [-3.399, 1.109, 12.937], [-4.381, 4.95, 12.969], [-1.728, 5.327, 13.042], [-0.842, 1.494, 13.082], [-4.497, -1.244, 13.125], [-1.855, -0.914, 13.178], [-2.69, 3.208, 13.988], [-3.262, 2.176, 16.236], [-3.902, 6.382, 16.008], [-1.338, 0.507, 15.961], [-2.193, 4.489, 16.202], [-0.874, 2.653, 17.348], [-1.46, 6.805, 16.92], [-6.816, 3.733, 16.626], [-6.022, -0.532, 16.644], [-0.945, 4.754, 18.98], [-0.126, 0.712, 18.999], [-2.776, 6.547, 19.397], [-1.853, 2.497, 20.011], [0.783, 3.012, 19.352], [-0.118, 7.029, 19.496], [-5.53, 3.861, 20.239], [-4.654, -0.152, 20.179]]}}], "notes_on_the_results": {"why_null": "Values of electron_barrier_eV, hole_barrier_eV, barrier_standard_error_eV, barrier_standard_error_is and rough_electron_barrier_at_the_opposite_face_eV that aren't known to be sound are left out.", "notes": ["the search could add or remove atoms at the chemical potentials given, as if from a reservoir, and the interface energy includes what that gained; had the two crystals been their only source, with pure elements left over or the alloy's proportions shifted, the same cells would give 1.23 J/m², or less if those elements reacted in turn", "in cell 2 the thin contact has sheared, changed its structure or lost its order, as most atoms in its middle have left its crystal's sites, and the interface energy includes what that gained", "the learned potential has this contact's own cell up to 4% from r²SCAN's, so its choice of cells, and the strain energy that the interface energy rests on, are less sure"]}, "run_times": ["structure search with the learned potential PET-MAD, 2 runs (163 to 183 atoms): 513 to 581 s each on 16 vCPUs (AMD EPYC, Intel Xeon).", "structure search with the learned potential PET-MAD, 2 runs (160 to 185 atoms): 1,268 to 1,332 s each on 16 vCPUs (AMD EPYC).", "r²SCAN relaxation of a contact's cell in our DFT code, 2 runs (160 to 185 atoms): 235 to 853 s each on 16 vCPUs (Intel Xeon).", "r²SCAN single point of a contact's cell in our DFT code (185 atoms): 181 s on 32 vCPUs (Intel Xeon).", "r²SCAN single point of the bulk semiconductor in our DFT code (4 atoms): 4 s on 16 vCPUs (AMD EPYC).", "r²SCAN single points of the bulk references in our DFT code, 3 runs (1 to 4 atoms): 5 to 9 s each on 8 vCPUs (AMD EPYC, Intel Xeon).", "r²SCAN single points of the bulk references in our DFT code, 4 runs (1 to 4 atoms): 4 to 7 s each on 16 vCPUs (AMD EPYC).", "r²SCAN single point of a contact's cell in our DFT code (160 atoms): 148 s on 16 vCPUs (AMD EPYC)."]}